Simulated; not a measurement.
{"formula": "V4GeC2S", "space_group": "P-6m2", "property": "optical response and colour of a metal", "method": {"name": "r²SCAN", "program": "dft", "known_error": "In our tests on 21 metals, its reflectance near 633 nm missed the measured one by 4 percentage points in the median, but by 19 to 28 in copper, TiN and AuAl₂, and in an earlier test by 38 in VN."}, "notes": ["The spectrum is that of independent particles, without local fields or spin–orbit coupling. The free electrons' damping isn't calculated, but taken as 0.1 eV. The transitions between bands are smeared by 0.1 eV, and their lifetimes, which would smooth peaks and dips, are left out.", "A reflectance is a flat surface's at normal incidence, and the colour is that of its mirror reflection in daylight. They and ε are means over polarisations. The film is free-standing and has that mean ε, and the sunlight is AM1.5G. The sphere is far smaller than the wavelength, and a value for a range is a mean over photon energy. The dip is the lowest clear local minimum from 390 to 750 nm, and its place is only rough.", "The lowest plasmon is taken as the first energy at which ε₁ rises through zero with an ε₂ under 2, or under 5 if that zero is sharp. The strongest peak of energy loss can lie far higher. Over 8 eV ε₁ often grazes zero, so the plasmon can be many eV wide, and another zero could have counted. Its energy hasn't been tested against measurement."], "values": {"unscreened_plasma_energy_of_free_electrons_eV": 4.01, "least_unscreened_plasma_energy_over_polarisations_eV": 3.45, "polarisation_of_plasmon_and_onset": "across c", "lowest_plasmon_eV": 22.38, "interband_onset_eV": null, "reflectance_percent": {"450 nm": 46, "550 nm": 47, "633 nm": 54, "650 nm": 55}, "permittivity_at_633_nm": {"ε1": -4.8, "ε2": 16}, "dip_in_reflectance": {"wavelength_nm": 410, "reflectance_percent": 39}, "interband_ε2": {"0.5 eV": 82, "0.75 eV": 62, "1 eV": 62, "1.25 eV": 35, "1.5 eV": 25, "2 eV": 15, "3 eV": 11, "5 eV": 15}, "plasmonic_quality_−ε1/ε2_at_633_nm": 0.31, "colour_CIELAB": {"L*": 76, "a*": 3, "b*": 4, "C*": 5}, "sunlight_absorbed_by_an_opaque_piece_percent": 40, "daylight_through_a_10_nm_film_percent": 32, "width_of_hyperbolic_range_eV": 0.0, "absorption_of_a_small_sphere_in_water_um2_per_um3": {"400 to 700 nm": 17, "700 to 1350 nm": 5.1}, "mean_interband_ε2_from_800_to_2500_nm": 50}, "structure": {"cell": {"a": 3.061, "c": 11.308}, "sites": [["V", "2g", 0, 0, 0.3551], ["V", "2h", "1/3", "2/3", 0.1719], ["Ge", "1a", 0, 0, 0], ["C", "2i", "2/3", "1/3", 0.2604], ["S", "1d", "1/3", "2/3", 0.5]], "relaxed_in": "r²SCAN", "starting_structure": "a calculated one from the Open Quantum Materials Database"}, "ground_state": {"method": "r²SCAN", "program": "dft", "energy_above_hull_meV_per_atom": 70, "magnetic_order": "none"}, "notes_on_the_results": {"notes": ["The free electrons' plasma energy is 4.01 eV (4.3 across c and 3.4 along c). The plasmon is given for light polarised across c, where the crystal conducts best. That polarisation's ε₁ first rises through zero at 1.83 eV, but with an ε₂ of 13 that is too damped to count as a plasmon. The lowest zero that is sharp, or has little loss, is the plasmon at 22.38 eV.", "Up to 8 eV, the mean ε₂ of the transitions between bands has local peaks of 14 at 3.8 eV and 16 at 4.9 eV. For light polarised across c, the ε₂ of the transitions between bands is already over 1 at 0.3 eV, the lowest energy that is looked at, so no onset is given. A clear window, in which it stays under 1 just above the plasmon, is looked for only where the plasmon lies under 5 eV.", "At 633 nm, by axis, ε is 2.1 + 13i across c and −19 + 21i along c. Depending on the polarisation, it reflects 44% across c and 74% along c, a contrast of 30 points.", "Between 0.5 and 5 eV, a small sphere of it in water absorbs with its most prominent peak at 4.40 eV, where its cross-section for each volume is 35 μm² per μm³ and ε is 1.3 + 10i for the polarisation that absorbs most. The sphere's plasmon needs ε₁ near −3.5 and a small ε₂.", "From 1.84 eV to 2.96 eV, ε₁ is negative for one polarisation and positive for another, and that is the widest of several such stretches. But to count as hyperbolic it has to be larger in size than ε₂ in both, and no such range is 0.05 eV wide. Within that stretch it comes nearest at 2.30 eV, where ε is 5.8 + 13i across c and −5.0 + 11i along c."]}, "run_times": {"this_property": ["r²SCAN single point with independent-particle optics (8 atoms, 784 k-points, 94 bands, k·p interpolation between the k-points): 64 s on 4 vCPUs (AMD EPYC)."]}}